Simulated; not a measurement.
{"material": "amorphous Si₅₀N₃₃C₁₇ at 2.938 g/cm³", "family": "covalent amorphous films", "design": {"base": "Si", "second": "N", "second_percent": 33, "third": "C", "third_percent": 17, "fourth": null, "fourth_percent": 0, "packing": 105}, "nominal_atomic_percent": {"C": 17.0, "N": 33.0, "Si": 50.0}, "method": "One cell of this glass, which learned potentials quenched from the melt and DFT then relaxed. One cell's values scatter about the glass's. Springs hindered gas molecules from forming while it was hot, and where there is Si they also hinder any O from bonding to C or H. The density is an input. So fast a quench leaves far more dangling bonds than a real film has, and the composition may really crystallise or unmix. VASP then calculated the cells in r²SCAN+rVV10 at one k-point, without spin. A cell counts as relaxed if no force is over 0.15 eV/Å. A learned potential proposes how the ions follow a strain or a field, and directions in which it slides are pinned. That can leave one cell's modulus a fifth too high. The moduli are Voigt's averages, an upper bound. Neighbours are counted within 0.4 Å of the sum of their covalent radii but not across four-membered rings, and their means are over the atoms other than hydrogen. The mean bond length averages each kind of bond's median, and leaves out bonds to hydrogen. The formation energy is from the elements' crystals and molecules, whose runs had their own cutoff and k-meshes, with no correction. The electrons' responses are plain r²SCAN's. The spectrum is of independent electrons on a finer mesh, with the empty bands raised by HSE06's shift. The index is at 633 nm, from ε∞ in a finite field, with that spectrum's dispersion. A defect's absorption can pull a cell's index below √ε∞.", "check_against_measurements": {"summary": "Against measurements on deposited films, at their measured densities, this method's mean error, and its root-mean-square error in a change, were: Young's modulus 15% high and 31% (9 cases, and 4 with no value); index 31% high and 76% (10 cases, and 7 with no value); dielectric constant κ 4% low and 23% (13 cases, and 1 with no value). Over amorphous materials of all sorts, they were 1% high and 2% for 50 bond lengths, and 1% high and 13% for 53 coordination numbers. The index did no better than predicting no change. No formation energy or thermal conductivity was compared.", "properties": {"Young's modulus": {"bar": "missed, with an error in a change of 31%, against a bar of 22% and 143% for predicting no change", "least_change_taken_as_resolved": "37%"}, "dielectric constant κ": {"bar": "missed, with an error in a change of 23%, against a bar of 15% and 40% for predicting no change", "least_change_taken_as_resolved": "27%"}, "mean bond length": {"bar": "missed, with an error in a change of 2.7% among films, against a bar of 2% and 22% for predicting no change", "least_change_taken_as_resolved": "4%"}, "mean coordination number": {"bar": "missed, with an error in a change of 13% (15% among films), against a bar of 10% and 69% for predicting no change", "least_change_taken_as_resolved": "17%"}}, "failed": {"refractive index": "an error in a change of 76%, against a bar of 3.5% and 18% for predicting no change"}}, "atoms_in_the_cell": {"C": 17, "N": 32, "Si": 49}, "density_g_per_cm3": 2.938, "youngs_modulus_gpa": 270.273, "mean_coordination": 3.673, "mean_bond_length_angstrom": 1.873, "formation_energy_ev_per_atom": -0.52, "pressure_gpa": -5.383, "bulk_modulus_gpa": 138.5, "shear_modulus_gpa": 115.033, "failures": [], "structure_from_the_learned_potential": {"cubic_cell_side_angstrom": 10.466, "positions_angstrom": {"C": [[5.571, 8.312, 4.186], [3.238, 4.865, 7.244], [6.264, 0.854, 6.141], [9.893, 5.792, 1.347], [8.837, 5.913, 8.442], [6.852, 10.072, 9.084], [7.345, 3.109, 8.448], [0.15, 3.169, 8.496], [7.39, 0.268, 2.955], [3.168, 2.089, 0.502], [8.749, 1.443, 0.165], [0.752, 0.449, 9.912], [6.864, 3.352, 4.942], [1.337, 6.179, 9.268], [3.846, 2.788, 5.141], [3.303, 10.375, 4.922], [2.006, 9.978, 2.0]], "N": [[6.021, 5.797, 8.245], [2.401, 2.233, 3.035], [9.99, 8.548, 8.491], [9.601, 3.899, 6.307], [4.626, 4.442, 9.904], [5.224, 3.676, 2.063], [1.699, 4.746, 4.949], [0.123, 3.289, 3.605], [7.177, 5.204, 0.276], [4.558, 9.201, 7.08], [7.337, 6.262, 5.717], [6.862, 5.643, 3.161], [8.154, 3.436, 2.133], [0.389, 3.062, 0.991], [4.497, 5.448, 4.492], [4.775, 6.381, 1.778], [2.825, 7.471, 5.466], [0.857, 7.461, 3.48], [8.511, 8.985, 4.956], [7.049, 8.273, 7.018], [5.368, 9.064, 1.201], [9.379, 5.584, 4.126], [3.778, 10.171, 9.711], [2.449, 4.784, 1.372], [5.898, 1.386, 0.256], [9.083, 1.256, 5.014], [0.627, 9.506, 5.383], [1.957, 10.069, 7.555], [1.241, 1.859, 5.74], [9.816, 0.559, 7.272], [0.297, 6.681, 6.297], [4.684, 0.767, 2.663]], "Si": [[9.075, 4.095, 7.99], [3.432, 3.058, 9.391], [2.006, 3.065, 1.551], [1.936, 8.018, 2.105], [7.758, 5.057, 4.566], [0.396, 10.082, 8.321], [8.548, 8.731, 9.645], [7.181, 7.976, 5.332], [7.273, 1.441, 9.598], [8.752, 9.162, 3.195], [6.9, 4.529, 1.852], [4.813, 1.995, 1.431], [5.423, 10.18, 10.311], [0.039, 5.117, 5.385], [8.57, 6.247, 10.347], [5.783, 9.828, 2.734], [10.341, 2.255, 6.757], [3.042, 0.586, 3.168], [8.3, 1.671, 1.952], [6.395, 2.759, 6.805], [2.432, 0.345, 0.239], [10.419, 6.901, 8.038], [4.064, 8.716, 5.402], [1.208, 6.095, 0.723], [1.911, 3.033, 4.529], [1.099, 7.826, 5.19], [2.965, 7.293, 9.371], [4.104, 3.168, 7.04], [7.294, 6.589, 7.417], [4.06, 7.824, 1.123], [3.309, 9.307, 8.275], [6.222, 9.73, 7.377], [7.367, 1.399, 4.674], [4.312, 5.723, 8.477], [5.099, 3.809, 4.334], [6.396, 4.528, 9.365], [9.958, 1.702, 3.548], [5.383, 6.531, 3.419], [10.395, 2.168, 10.064], [9.701, 10.303, 0.421], [1.807, 0.195, 5.94], [4.161, 4.908, 1.191], [9.526, 10.17, 5.733], [3.062, 5.684, 5.536], [4.437, 1.147, 5.684], [1.745, 4.411, 8.569], [9.737, 6.844, 2.944], [0.208, 10.31, 2.501], [9.853, 3.983, 2.148]]}}, "structure_relaxed_by_dft": {"cubic_cell_side_angstrom": 10.466, "positions_angstrom": {"C": [[5.591, 8.329, 4.172], [3.203, 4.814, 7.255], [6.35, 0.833, 6.17], [9.836, 5.819, 1.328], [8.84, 5.924, 8.41], [6.872, 10.064, 9.103], [7.363, 3.114, 8.459], [0.175, 3.198, 8.52], [7.379, 0.251, 2.921], [3.138, 2.114, 0.561], [8.763, 1.449, 0.146], [0.767, 0.472, 9.901], [6.922, 3.357, 4.978], [1.328, 6.197, 9.314], [3.998, 2.763, 5.17], [3.346, 10.377, 4.929], [2.002, 9.978, 1.999]], "N": [[5.997, 5.778, 8.192], [2.306, 2.224, 3.126], [9.939, 8.586, 8.553], [9.664, 3.767, 6.266], [4.598, 4.49, 9.9], [5.203, 3.703, 1.959], [1.739, 4.607, 4.891], [10.313, 3.421, 3.549], [7.125, 5.28, 0.247], [4.576, 9.176, 7.081], [7.289, 6.281, 5.702], [6.829, 5.637, 3.156], [8.038, 3.433, 1.987], [0.367, 3.048, 1.031], [4.502, 5.446, 4.545], [4.745, 6.386, 1.811], [2.853, 7.451, 5.393], [0.855, 7.451, 3.48], [8.521, 9.004, 4.962], [7.072, 8.278, 7.029], [5.339, 9.068, 1.186], [9.346, 5.655, 4.173], [3.781, 10.206, 9.691], [2.415, 4.802, 1.387], [5.88, 1.401, 0.24], [9.114, 1.234, 4.932], [0.66, 9.556, 5.297], [1.934, 9.982, 7.545], [1.36, 1.862, 5.827], [9.849, 0.578, 7.252], [0.407, 6.86, 6.41], [4.675, 0.792, 2.654]], "Si": [[9.104, 4.105, 7.932], [3.402, 3.086, 9.443], [1.984, 3.083, 1.628], [1.933, 8.024, 2.142], [7.73, 5.095, 4.558], [0.384, 10.084, 8.327], [8.51, 8.789, 9.655], [7.181, 8.001, 5.332], [7.275, 1.455, 9.596], [8.771, 9.221, 3.219], [6.811, 4.565, 1.808], [4.803, 2.021, 1.421], [5.423, 10.198, 10.298], [10.453, 4.542, 4.891], [8.528, 6.278, 10.318], [5.757, 9.84, 2.732], [10.449, 2.245, 6.828], [3.044, 0.585, 3.193], [8.257, 1.676, 1.92], [6.414, 2.702, 6.833], [2.437, 0.369, 0.252], [10.43, 6.96, 8.017], [4.078, 8.708, 5.383], [1.186, 6.1, 0.751], [2.262, 2.933, 4.716], [1.102, 7.828, 5.236], [2.95, 7.299, 9.382], [4.09, 3.012, 7.152], [7.296, 6.588, 7.401], [4.058, 7.824, 1.146], [3.315, 9.307, 8.269], [6.253, 9.734, 7.383], [7.391, 1.372, 4.68], [4.29, 5.715, 8.462], [5.159, 3.837, 4.436], [6.385, 4.536, 9.343], [9.941, 1.74, 3.474], [5.357, 6.532, 3.46], [10.408, 2.179, 10.063], [9.723, 10.331, 0.42], [1.85, 0.158, 5.944], [4.134, 4.923, 1.185], [9.572, 10.198, 5.697], [3.017, 5.66, 5.548], [4.449, 1.11, 5.9], [1.736, 4.444, 8.577], [9.728, 6.855, 2.967], [0.221, 10.322, 2.513], [9.711, 4.001, 2.001]]}}, "run_times": ["melt and quenches on learned NEPs in LAMMPS, and an anneal on PET-MAD-S 1.6, 6 runs (98 to 102 atoms): 3,416 to 3,981 s each on 4 vCPUs (AMD EPYC, Intel Xeon).", "r²SCAN+rVV10 relaxation in VASP, 6 runs (98 to 102 atoms): 373 to 802 s each on 16 vCPUs (AMD EPYC, Intel Xeon).", "r²SCAN response to a field in VASP, with no result: 51 s on 16 vCPUs (Intel Xeon).", "r²SCAN+rVV10 elastic constants in VASP, 6 runs (98 to 102 atoms): 651 to 1,404 s each on 16 vCPUs (AMD EPYC, Intel Xeon).", "HSE06 levels in VASP, 4 runs (98 to 102 atoms): 91 to 113 s each on 16 vCPUs (AMD EPYC).", "r²SCAN optical spectrum in VASP, 4 runs (98 to 102 atoms): 395 to 549 s each on 16 vCPUs (AMD EPYC, Intel Xeon).", "r²SCAN response to a field in VASP, 3 runs (98 to 102 atoms): 1,092 to 1,552 s each on 16 vCPUs (AMD EPYC).", "r²SCAN+rVV10 force constants in VASP, 3 runs (98 to 102 atoms): 563 to 725 s each on 16 vCPUs (AMD EPYC, Intel Xeon)."]}